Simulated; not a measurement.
{"formula": "Sr2MgZn", "space_group": "P4/mmm", "property": "optical response and colour of a metal", "method": {"name": "r²SCAN", "program": "dft", "known_error": "In our tests on 21 metals, its reflectance near 633 nm missed the measured one by 4 percentage points in the median, but by 19 to 28 in copper, TiN and AuAl₂, and in an earlier test by 38 in VN."}, "notes": ["The spectrum is that of independent particles, without local fields or spin–orbit coupling. The free electrons' damping isn't calculated, but taken as 0.1 eV. The transitions between bands are smeared by 0.1 eV, and their lifetimes, which would smooth peaks and dips, are left out.", "A reflectance is a flat surface's at normal incidence, and the colour is that of its mirror reflection in daylight. They and ε are means over polarisations. The film is free-standing and has that mean ε, and the sunlight is AM1.5G. The sphere is far smaller than the wavelength, and a value for a range is a mean over photon energy. The dip is the lowest clear local minimum from 390 to 750 nm, and its place is only rough.", "The lowest plasmon is taken as the first energy at which ε₁ rises through zero with an ε₂ under 2, or under 5 if that zero is sharp. The strongest peak of energy loss can lie far higher. Over 8 eV ε₁ often grazes zero, so the plasmon can be many eV wide, and another zero could have counted. Its energy hasn't been tested against measurement."], "structure": {"cell": {"a": 3.962, "c": 8.382}, "sites": [["Sr", "2g", 0, 0, 0.2753], ["Mg", "1c", 0.5, 0.5, 0], ["Zn", "1d", 0.5, 0.5, 0.5]], "relaxed_in": "r²SCAN", "starting_structure": "a calculated one from the Alexandria database"}, "values": {"unscreened_plasma_energy_of_free_electrons_eV": 4.35, "least_unscreened_plasma_energy_over_polarisations_eV": 4.27, "polarisation_of_plasmon_and_onset": "none, as they are those of the mean ε", "lowest_plasmon_eV": 8.87, "interband_onset_eV": null, "reflectance_percent": {"450 nm": 62, "550 nm": 63, "633 nm": 56, "650 nm": 55}, "permittivity_at_633_nm": {"ε1": -5.1, "ε2": 12}, "dip_in_reflectance": {"wavelength_nm": 400, "reflectance_percent": 47}, "interband_ε2": {"0.5 eV": 76, "0.75 eV": 37, "1 eV": 14, "1.25 eV": 11, "1.5 eV": 11, "2 eV": 12, "3 eV": 4.6, "5 eV": 2.5}, "plasmonic_quality_−ε1/ε2_at_633_nm": 0.43, "colour_CIELAB": {"L*": 83, "a*": -5, "b*": 1, "C*": 5}, "sunlight_absorbed_by_an_opaque_piece_percent": 33, "daylight_through_a_10_nm_film_percent": 38, "width_of_hyperbolic_range_eV": 0.0, "absorption_of_a_small_sphere_in_water_um2_per_um3": {"400 to 700 nm": 37, "700 to 1350 nm": 8.1}, "mean_interband_ε2_from_800_to_2500_nm": 25}, "ground_state": {"method": "r²SCAN", "program": "dft", "energy_above_hull_meV_per_atom": 39, "magnetic_order": "none"}, "notes_on_the_results": {"notes": ["The free electrons' plasma energy is 4.35 eV (4.4 across c and 4.3 along c). With the transitions between bands, the lowest plasmon lies at 8.87 eV, where the mean ε₁ rises through zero and ε₂, with the free electrons' part, is 0.44.", "Up to 8 eV, the mean ε₂ of the transitions between bands has a local peak of 3.7 at 4.4 eV. It is already over 1 at 0.3 eV, the lowest energy that is looked at, so no onset is given. A clear window, in which it stays under 1 just above the plasmon, is looked for only where the plasmon lies under 5 eV.", "Between 0.5 and 5 eV, a small sphere of it in water absorbs with its most prominent peak at 3.68 eV, where its cross-section for each volume is 133 μm² per μm³ and ε is −3.1 + 2.0i for the polarisation that absorbs most. By 5 eV that cross-section has risen further, to 164. The sphere's plasmon needs ε₁ near −3.5 and a small ε₂."]}, "run_times": {"this_property": ["r²SCAN single point with independent-particle optics (4 atoms, 486 k-points, 69 bands, k·p interpolation between the k-points): 43 s on 4 vCPUs (AMD EPYC)."]}}